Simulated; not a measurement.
{"formula": "TiNiIrGa", "space_group": "I-4m2", "property": "relaxed structure and formation energy", "method": {"name": "r²SCAN", "program": "dft", "known_error": "On alloys and other crystals with few anions or none in our tests, it missed measured formation enthalpies by 0.05 eV per atom and volumes by 1.5% on average. Its competing phases and elements may have used one too. Put on one zero, their energies agreed within 0.13 meV per atom in nine of ten, but about one magnetic run in fifty ended in another state."}, "notes": ["A learned potential took the relaxation's first steps, and DFT finished it. No distortion of lower symmetry was looked for, except any that an order of spins or orbitals brings, so the crystal may be unstable against one.", "The values with spin–orbit coupling rest on a further run, with no atom moved. All the others leave it out.", "The hull is built from a list of measured and predicted phases of these elements, in the same method. Most of those were relaxed by a learned potential and then loosely by DFT, which in a few left the potential's cell as it was.", "In our tests the cohesive energies of 22 transition metals missed by 0.4 eV per atom on average, and a compound carries its elements' errors in proportion.", "The states at the Fermi level are averaged over about 0.1 eV.", "Our list of phases has no other structure of this formula, so none was compared."], "structure": {"cell": {"a": 3.888, "c": 7.114}, "sites": [["Ti", "2a", 0, 0, 0], ["Ni", "2c", 0, 0.5, 0.25], ["Ir", "2d", 0, 0.5, 0.75], ["Ga", "2b", 0, 0, 0.5]], "relaxed_in": "r²SCAN", "before_relaxation": {"source": "a calculated one from the Alexandria database", "space_group": "I-4m2", "cell": {"a": 3.921, "c": 7.179}, "sites": [["Ti", "2a", 0, 0, 0], ["Ni", "2c", 0, 0.5, 0.25], ["Ir", "2d", 0, 0.5, 0.75], ["Ga", "2b", 0, 0, 0.5]]}}, "values": {"formation_energy_eV_per_atom": -0.716, "energy_above_hull_meV_per_atom": 0, "cohesive_energy_eV_per_atom": 5.54, "band_gap_eV": 0.0, "states_at_fermi_level_per_eV_per_atom": 0.19, "unenhanced_sommerfeld_coefficient_mJ_per_K2_per_mol_of_atoms": 0.46, "density_g_per_cm3": 11.38, "volume_Å3_per_atom": 13.44, "magnetic_order": "none", "formation_energy_with_spin_orbit_eV_per_atom": -0.709, "band_gap_with_spin_orbit_eV": 0.0, "states_at_fermi_level_with_spin_orbit_per_eV_per_atom": 0.2, "dimensions_of_bonding": 3, "is_polar": false, "nearest_neighbours_Å": {"Ni–Ga": 2.63, "Ti–Ir": 2.63, "Ti–Ni": 2.63}, "neighbours": {"Ti": "4 Ni at 2.63 Å, 4 Ir at 2.63 Å and 4 Ga at 2.75 Å [cuboctahedron]", "Ni": "4 Ti at 2.63 Å, 4 Ga at 2.63 Å and 4 Ir at 2.75 Å [cuboctahedron]", "Ir": "4 Ti at 2.63 Å, 4 Ga at 2.63 Å and 4 Ni at 2.75 Å [cuboctahedron]", "Ga": "4 Ni at 2.63 Å, 4 Ir at 2.63 Å and 4 Ti at 2.75 Å [cuboctahedron]"}, "shortest_distances_of_other_pairs_Å": {"Ti–Ti": 3.89, "Ni–Ni": 3.89, "Ir–Ir": 3.89, "Ga–Ga": 3.89}, "lowest_mixture_of_other_formulas": [{"formula": "Ir2TiGa", "space_group": "I4/mmm", "share_of_atoms": 0.5, "formation_energy_eV_per_atom": -0.874, "structure_is_from": "OQMD"}, {"formula": "Ni2TiGa", "space_group": "Fm-3m", "share_of_atoms": 0.5, "formation_energy_eV_per_atom": -0.555, "structure_is_from": "the Materials Project"}], "energy_above_that_mixture_meV_per_atom": -2}, "notes_on_the_results": {"notes": ["The formation energy is relative to ω-Ti (lower in r²SCAN than its usual form), ferromagnetic fcc Ni, fcc Ir and α-Ga.", "No lower state came from starting with parallel or opposed spins.", "It has no gap, as the valence and conduction bands overlap, by at least 0.30 eV.", "With spin–orbit coupling it has no gap, as the valence and conduction bands overlap by at least 0.35 eV. Without it there is none, as they overlap by at least 0.30 eV. The two overlaps come from different k-points, so a change in them needn't all be the coupling's."]}, "run_times": {"relaxation_and_ground_state": ["The learned potential PET-OMat, first guess at the structure, which DFT may not use (4 atoms): 7 s on 4 vCPUs (Intel Xeon).", "r²SCAN single point, 8 runs: from 7 s (4 atoms, 600 k-points, light settings) to 32 s (8 atoms, 300 k-points, spin-polarised, light settings) on 4 vCPUs (AMD EPYC), summing to 2.1 min.", "r²SCAN relaxation (4 atoms, 800 k-points, 5 steps): 14 s on 4 vCPUs (AMD EPYC).", "r²SCAN relaxation (4 atoms, 3,888 k-points, 5 steps): 13 s on 16 vCPUs (AMD EPYC).", "r²SCAN single point with band energies, 3 runs (4 atoms, 800 k-points): from 9 s (bands at 32 k-points) to 17 s (bands at 336 k-points) on 4 vCPUs (AMD EPYC), summing to 35 s.", "r²SCAN single point with band energies (4 atoms, 800 k-points, bands at 1,223 k-points): 15 s on 16 vCPUs (AMD EPYC).", "r²SCAN single point with density of states (4 atoms, 15×15×15 k-mesh): 23 s on 4 vCPUs (AMD EPYC).", "r²SCAN+SOC single point with density of states (4 atoms, 15×15×15 k-mesh): 23 s on 16 vCPUs (AMD EPYC).", "r²SCAN+SOC single point with band energies (4 atoms, 15×15×15 k-mesh, bands at 11 k-points): 21 s on 16 vCPUs (AMD EPYC).", "Together these used 33 vCPU-minutes."]}}